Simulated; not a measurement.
{"formula": "Cs2BaBe2F8", "space_group": "R-3m", "property": "Bader charges", "method": {"name": "r²SCAN, with Bader's analysis of the density", "program": "our DFT code", "known_error": "In our tests on over 100 crystals, our DFT code's and VASP's mean charges of an element differed by 0.01 e in the median, and by about 0.3 e at most, in perchlorates, where our DFT code's match a calculation with all the electrons."}, "notes": ["A Bader charge is not an oxidation state: in a salt it's usually smaller, and in an alloy it also counts how the atoms share the space.", "Our own script averages the atoms' charges, and gives any maximum of the density on a bond between two like atoms of a non-metal or metalloid to those atoms.", "The remaining notes are on the crystal's structure and ground state.", "The gap of a halide in r²SCAN is typically 25 to 35% too narrow, by our tests."], "structure": {"cell": {"a": 5.693, "c": 23.122}, "sites": [["Cs", "6c", 0, 0, 0.2046], ["Ba", "3a", 0, 0, 0], ["Be", "6c", 0, 0, 0.397], ["F", "6c", 0, 0, 0.3305], ["F", "18h", 0.1494, 0.8506, 0.5805]], "relaxed_in": "r²SCAN", "starting_structure": "a calculated one, made by putting other elements into a structure from the Materials Project or the Crystallography Open Database and relaxing it with the learned potential PET-OMat"}, "values": {"mean_charges_e": {"Cs": 0.92, "Ba": 1.77, "Be": 1.78, "F": -0.9}, "mean_basin_volumes_Å3": {"Cs": 31.1, "Ba": 24.7, "Be": 1.3, "F": 15.7}}, "ground_state": {"method": "r²SCAN", "program": "our DFT code", "energy_above_hull_meV_per_atom": 22, "magnetic_order": "none"}, "run_times": {"this_property": ["Our DFT code, r²SCAN single point with Bader charges (13 atoms, 196 k-points): 19 s on 4 vCPUs (Intel Xeon)."]}}